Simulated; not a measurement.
{"formula": "Cs2BaOsO6", "space_group": "Fm-3m", "property": "band gap under pressure", "method": {"name": "r²SCAN, from cells of slightly less and more volume with the shape and atoms relaxed, at 0 K", "program": "dft", "known_error": "In our tests of r²SCAN on nine mostly stiff crystals without moments, the gap's dE/d ln V was on average 1.0 eV from the measured one and its dE/dP 7 meV per GPa, though a soft crystal's error per GPa can be many times that."}, "notes": ["The slopes leave out spin–orbit coupling, which can change them.", "The remaining notes are on the crystal's structure and ground state.", "The gap in r²SCAN is typically 20 to 30% too narrow, by our tests."], "caution": "Some of these results are doubtful; see the notes after them.", "values": {"gap_slope_with_pressure_meV_per_GPa": 7.9, "gap_slope_with_log_volume_eV": -0.55, "least_direct_gap_slope_with_log_volume_eV": -0.59, "hydrostatic_bulk_modulus_GPa": 69.9}, "structure": {"cell": {"a": 9.008}, "sites": [["Cs", "8c", 0.25, 0.25, 0.25], ["Ba", "4a", 0, 0, 0], ["Os", "4b", 0.5, 0.5, 0.5], ["O", "24e", 0.2943, 0, 0]], "relaxed_in": "r²SCAN", "starting_structure": "a guess, made by putting other elements into another crystal's structure, and relaxing or resizing it with learned potentials"}, "ground_state": {"method": "r²SCAN", "program": "dft", "energy_above_hull_meV_per_atom": 0, "band_gap_eV": 1.42, "band_gap_with_spin_orbit_eV": 1.37, "magnetic_order": "none"}, "notes_on_the_results": {"notes": ["With 2% less and more volume (steps of 0.02 in ln V), and the shape and atoms relaxed, the pressure changes by +1.47 and −1.32 GPa, which is a bulk modulus of 69.9 GPa.", "The r²SCAN gap changes by +12 meV when squeezed and by −11 meV when stretched, so dE/d ln V is −0.55 eV and dE/dP is 7.9 meV per GPa.", "The least direct gap changes by +12 meV when squeezed and by −11 meV when stretched, so its dE/d ln V is −0.59 eV and its dE/dP is 8.4 meV per GPa.", "A slope of under 1 eV in the volume is within the method's error, so even its sign is unsure."]}, "run_times": {"this_property": ["r²SCAN relaxation in a fixed cell, 3 runs (10 atoms, 6×6×6 k-mesh): from 18 s (2 steps) to 22 s (3 steps) on 4 vCPUs (Intel Xeon), summing to 59 s.", "r²SCAN single point with band energies, 3 runs (10 atoms, 4×4×4 k-mesh, bands at 22 k-points): 13 s each on 4 vCPUs (Intel Xeon), summing to 39 s.", "Together these used 6.5 vCPU-minutes."]}}